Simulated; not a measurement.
{"formula": "Sc8Te", "space_group": "I4/mmm", "property": "Bader charges", "method": {"name": "r²SCAN, with Bader's analysis of the density", "program": "our DFT code", "known_error": "In our tests on over 100 crystals, our DFT code's and VASP's mean charges of an element differed by 0.01 e in the median, and by about 0.3 e at most, in perchlorates, where our DFT code's match a calculation with all the electrons."}, "notes": ["A Bader charge is not an oxidation state: in a salt it's usually smaller, and in an alloy it also counts how the atoms share the space.", "Our own script averages the atoms' charges, and gives any maximum of the density on a bond between two like atoms of a non-metal or metalloid to those atoms.", "Electrons between the atoms, as in an electride, count as an atom's unless the density has a maximum there.", "The values leave out spin–orbit coupling."], "caution": "Some of these results are doubtful; see the notes after them.", "values": {"mean_charges_e": {"Sc": null, "Te": -1.85}, "mean_basin_volumes_Å3": {"Sc": 20.8, "Te": 39.1}, "electrons_outside_the_atoms_per_formula_unit": null}, "structure": {"cell": {"a": 10.008, "c": 4.321}, "sites": [["Sc", "8h", 0.3355, 0.3355, 0], ["Sc", "8i", 0.3375, 0, 0], ["Te", "2a", 0, 0, 0]], "relaxed_in": "r²SCAN", "starting_structure": "a calculated one from the Alexandria database"}, "ground_state": {"method": "r²SCAN", "program": "our DFT code", "energy_above_hull_meV_per_atom": 135, "magnetic_order": "ferrimagnetic", "kind_of_order_is_decided_in_this_method": false}, "notes_on_the_results": {"notes": ["The density has maxima away from the nuclei, whose 1.43 electrons per formula unit belong to no atom.", "Some are so faint that a small change of the density could remove them. Sc has +0.41 e with them and about +0.29 without, so its charge is not settled.", "The basins leave out 5% of the cell, where the density is under 0.001 electrons per bohr³ or belongs to no atom.", "The remaining notes are on the crystal's structure and ground state.", "Started from a learned potential's guess instead, DFT relaxes the crystal into another form, with space group I4/mmm and 24.36 Å³ per atom, which is 11 meV per atom lower.", "Another structure of this formula, one built by analogy with a form of Lu₈Te, in space group P-62m, lies 122 meV per atom below the crystal.", "The magnetic order is undecided, since the lowest states are too close to rank with confidence. DFT often gives a metal weak moments that the real one lacks, so this one's may not be real."]}, "run_times": {"this_property": ["Our DFT code, r²SCAN single point with Bader charges (9 atoms, 648 k-points, spin-polarised): 41 s on 16 vCPUs (AMD EPYC)."]}}